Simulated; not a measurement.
{"formula": "Na3AlF6", "space_group": "P2_1/c", "property": "relaxed structure and ground state", "method": {"name": "AM05", "program": "VASP 6.6.1", "in_general": "The crystal is relaxed with density functional theory in VASP, a plane-wave PAW code, using AM05, a GGA functional, with spin. DFT starts from a learned potential's guess (PET-MAD or PET-OMat) where that lies near the starting structure, and from the starting structure too where the guess goes far. A few collinear magnetic orders are tried wherever a moment survives, and the relaxation keeps the starting symmetry unless such an order lowers it. All this is at 0 K, for perfectly ordered crystals, without zero-point energy, spin–orbit coupling, a Hubbard U or long-range dispersion forces. VASP gives the energies, forces and stresses, and our own optimiser moves the atoms and the cell, with the stress corrected for the finite cutoff."}, "values": {"volume_Å3_per_atom": 12.17, "density_g_per_cm3": 2.86, "band_gap_eV": 6.84, "least_direct_gap_eV": 6.89, "magnetic_order": "none"}, "structure": {"cell": {"a": 5.463, "b": 5.663, "c": 9.572, "beta": 124.72}, "sites": [["Na", "2a", 0, 0, 0], ["Na", "4e", 0.2297, 0.0526, 0.7456], ["Al", "2d", 0.5, 0, 0.5], ["F", "4e", 0.183, 0.1757, 0.4532], ["F", "4e", 0.2673, 0.7348, 0.4324], ["F", "4e", 0.3901, 0.0497, 0.2828]], "relaxed_in": "AM05", "starting_structure": "a measured one from the Crystallography Open Database", "before_relaxation": {"space_group": "P2_1/c", "cell": {"a": 5.405, "b": 5.593, "c": 9.448, "beta": 124.71}, "sites": [["Na", "2a", 0, 0, 0], ["Na", "4e", 0.2344, 0.052, 0.7482], ["Al", "2d", 0.5, 0, 0.5], ["F", "4e", 0.1785, 0.1765, 0.453], ["F", "4e", 0.2715, 0.7285, 0.4362], ["F", "4e", 0.3848, 0.0436, 0.2818]]}}, "measured": ["Measured at an unlisted temperature: a = 5.405 Å, b = 5.593 Å, c = 9.448 Å and β = 124.71° (Ross et al., Journal of Solid State Chemistry, 2003; COD 9012281). The relaxed volume is 3.7% larger. In the measured cell, the relaxed fractional coordinates put every atom within 0.05 Å of its measured place."], "notes_on_the_results": {"notes": ["Relaxed Na₃AlF₆: space group P2_1/c, 20 atoms in the primitive cell, 12.17 Å³ per atom, 2.86 g/cm³", "Neighbours: Na1 has 6 F (2 at 2.25 and 4 at 2.32 Å) [NaF₆ octahedron, angles 85 to 95°]. Na2 has 8 F at 2.32 to 2.91 Å [1 more F at 3.29 Å]. Al has 6 F (2 at 1.82 and 4 at 1.83 Å) [AlF₆ octahedron]. F1 has 1 Al at 1.82 Å and 4 Na (2 at 2.25 to 2.34 and 2 at 2.64 to 2.75 Å). F2 has 1 Al at 1.83 Å and 4 Na (3 at 2.32 to 2.54 and 1 at 2.91 Å). F3 has 1 Al at 1.83 Å and 3 Na (2 at 2.32 and 1 at 2.37 Å). The shortest Na–Na distance is 3.19 Å and Na–Al 3.23 Å.", "Elemental F couldn't be calculated in AM05, so there is no formation energy.", "Magnetism: no moments survive from a start with parallel spins.", "Band gap (AM05): 6.84 eV, indirect, from the zone-boundary point k = (0.5, 0, 0) to Γ. The least direct gap is 6.89 eV, at Γ. Here k is in the reciprocal axes of the conventional cell."]}, "run_times": {"this_calculation": ["VASP, AM05 single point, 2 runs (20 atoms): 31 s (24 k-points, spin-polarised, light settings) and 42 s (90 k-points) on 32 vCPUs (Intel Xeon).", "The learned potential PET-OMat, finite-difference Hessian to precondition DFT's relaxation (20 atoms): 11 s on 4 vCPUs (AMD EPYC).", "VASP, AM05 relaxation (20 atoms, 24 k-points, 4 steps): 79 s on 32 vCPUs (Intel Xeon).", "VASP, AM05 single point with band energies (20 atoms, 36 k-points, bands at 127 k-points): 1.9 min on 32 vCPUs (Intel Xeon).", "Together these used 2.4 vCPU-hours."]}}